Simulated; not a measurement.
{"formula": "Ca2Cu[B(OH)4]2(OH)4", "space_group": "P-1", "property": "band gap and magnetic moments under pressure", "method": {"name": "r²SCAN, from cells of slightly less and more volume with the shape and atoms relaxed, at 0 K", "program": "dft", "known_error": "In our tests of r²SCAN on nine mostly stiff crystals without moments, the gap's dE/d ln V was on average 1.0 eV from the measured one and its dE/dP 7 meV per GPa, though a soft crystal's error per GPa can be many times that, and those tests say nothing of a magnet's slopes."}, "notes": ["The remaining notes are on the crystal's structure and ground state.", "r²SCAN can choose the wrong magnetic order, or give one to a crystal that really has none."], "caution": "Some of these results are doubtful; see the notes after them.", "structure": {"cell": {"a": 5.615, "b": 7.95, "c": 11.436, "alpha": 83.86, "beta": 88.14, "gamma": 70.13}, "sites": [["Ca", "2i", 0.222, 0.2567, 0.4962], ["Ca", "2i", 0.2338, 0.2588, 0.9956], ["Cu", "2i", 0.0067, 0.5016, 0.7474], ["H", "2i", 0.0454, 0.1294, 0.7734], ["H", "2i", 0.0451, 0.1263, 0.2718], ["H", "2i", 0.2002, 0.669, 0.8672], ["H", "2i", 0.2231, 0.6626, 0.3629], ["H", "2i", 0.1888, 0.8848, 0.0675], ["H", "2i", 0.1936, 0.8864, 0.5664], ["H", "2i", 0.2836, 0.5537, 0.1056], ["H", "2i", 0.305, 0.5498, 0.6014], ["H", "2i", 0.4228, 0.3356, 0.2787], ["H", "2i", 0.4536, 0.4651, 0.7736], ["H", "2i", 0.473, 0.2259, 0.7325], ["H", "2i", 0.4987, 0.9468, 0.768], ["B", "2i", 0.248, 0.9079, 0.8892], ["B", "2i", 0.2556, 0.9069, 0.3877], ["O", "2i", 0.0922, 0.7938, 0.8745], ["O", "2i", 0.0927, 0.094, 0.3549], ["O", "2i", 0.096, 0.0972, 0.856], ["O", "2i", 0.113, 0.7866, 0.3691], ["O", "2i", 0.1356, 0.5202, 0.0976], ["O", "2i", 0.1541, 0.5194, 0.593], ["O", "2i", 0.3259, 0.4276, 0.3286], ["O", "2i", 0.3213, 0.8983, 0.0134], ["O", "2i", 0.3335, 0.4341, 0.8271], ["O", "2i", 0.325, 0.9005, 0.5119], ["O", "2i", 0.4837, 0.8479, 0.8233], ["O", "2i", 0.4984, 0.8612, 0.3246]], "relaxed_in": "r²SCAN", "starting_structure": "a measured one from the Crystallography Open Database"}, "values": {"gap_slope_with_pressure_meV_per_GPa": -12.7, "gap_slope_with_log_volume_eV": 0.58, "least_direct_gap_slope_with_log_volume_eV": 0.27, "log_moment_slope_with_log_volume": null, "hydrostatic_bulk_modulus_GPa": 45.8}, "ground_state": {"method": "r²SCAN", "program": "dft", "energy_above_hull_meV_per_atom": 0, "band_gap_eV": 1.77, "magnetic_order": "ferromagnetic", "kind_of_order_is_decided_in_this_method": false}, "notes_on_the_results": {"notes": ["With 2% less and more volume (steps of 0.02 in ln V), and the shape and atoms relaxed, in the same magnetic order, the pressure changes by +0.97 and −0.86 GPa, which is a bulk modulus of 45.8 GPa. Each 1% of volume changes a by 0.38%, b by 0.33% and c by 0.33%, and the angles too.", "The r²SCAN gap changes by −12 meV when squeezed and by +11 meV when stretched, so dE/d ln V is 0.58 eV and dE/dP is −12.7 meV per GPa.", "The least direct gap changes by −7 meV when squeezed and by +4 meV when stretched, so its dE/d ln V is 0.27 eV and its dE/dP is −5.8 meV per GPa.", "The moments are too weak for a slope, at 0.040 μB per atom. From the squeezed cell to the stretched one, the integral of the spin density's size is 0.040, 0.040 and 0.040 μB per atom.", "A slope of under 1 eV in the volume is within the method's error, so even its sign is unsure.", "The remaining notes are on the crystal's structure and ground state.", "Another structure of this formula, a measured one (COD 9001028) in space group P-1 too but with its atoms arranged differently, lies 7 meV per atom above the crystal.", "The magnetic order is undecided, since the lowest states are too close to rank with confidence.", "The gap depends on the order: in r²SCAN and on the same k-points, another state, with opposed spins and no net moment, has a gap that is 0.20 eV wider.", "Without a U, the gap in r²SCAN of a compound with moments on an open d shell can be several times too narrow."]}, "run_times": {"this_property": ["r²SCAN relaxation in a fixed cell, 11 runs (58 atoms, 96 k-points, spin-polarised): from 48 s (3 steps) to 6.4 min (6 steps) on 16 vCPUs, summing to 42 min.", "r²SCAN single point with band energies, 3 runs (58 atoms, 96 k-points, spin-polarised): from 89 s to 3.5 min (both of those: bands at 36 k-points) on 16 vCPUs (Intel Xeon), summing to 6.9 min.", "Together these used 13 vCPU-hours."]}}